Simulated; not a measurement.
{"formula": "Sr6ZnN", "space_group": "C2/m", "property": "relaxed structure and formation energy", "method": {"name": "r²SCAN+rVV10", "program": "dft", "known_error": "On layered crystals in our tests, it missed measured formation enthalpies by 0.08 eV per atom and volumes by 1.9% on average. Its competing phases and elements may have used any of our builds. Put on one zero, their energies agreed within 0.13 meV per atom in nine of ten, but about one magnetic run in fifty ended in another state."}, "notes": ["A learned potential took the relaxation's first steps, and DFT finished it. No distortion of lower symmetry was looked for, except any that an order of spins or orbitals brings, so the crystal may be unstable against one.", "The hull is built from a list of measured and predicted phases of these elements, in the same method. Most of those were relaxed by a learned potential and then loosely by DFT, which in a few left the potential's cell as it was.", "The states at the Fermi level are averaged over about 0.1 eV.", "A label such as Sr1 counts that element's sites, in the structure's order.", "The formation energy is relative to fcc Sr (ferromagnetic in r²SCAN+rVV10, unlike the real metal; the moments lower that metal by about 8 meV per Sr atom), hcp Zn and N₂ molecules.", "Our list of phases has no other structure of this formula, so none was compared."], "caution": "Some of these results are doubtful; see the notes after them.", "structure": {"cell": {"a": 7.64, "b": 12.106, "c": 7.032, "beta": 104.39}, "sites": [["Sr", "4i", 0.2408, 0, 0.6807], ["Sr", "8j", 0.1707, 0.3478, 0.742], ["Zn", "2a", 0, 0, 0], ["N", "2d", 0, 0.5, 0.5]], "relaxed_in": "r²SCAN+rVV10", "before_relaxation": {"source": "a calculated one from the Alexandria database", "space_group": "C2/m", "cell": {"a": 7.594, "b": 12.294, "c": 7.143, "beta": 104.81}, "sites": [["Sr", "4i", 0.2451, 0, 0.6917], ["Sr", "8j", 0.1801, 0.3482, 0.7389], ["Zn", "2a", 0, 0, 0], ["N", "2d", 0, 0.5, 0.5]]}}, "values": {"formation_energy_eV_per_atom": -0.247, "energy_above_hull_meV_per_atom": 71, "cohesive_energy_eV_per_atom": 2.51, "band_gap_eV": 0.0, "states_at_fermi_level_per_eV_per_atom": 0.64, "unenhanced_sommerfeld_coefficient_mJ_per_K2_per_mol_of_atoms": 1.52, "density_g_per_cm3": 3.19, "volume_Å3_per_atom": 39.37, "magnetic_order": "ferromagnetic", "kind_of_order_is_decided_in_this_method": false, "net_moment_μB_per_formula_unit": 1.07, "dimensions_of_bonding": 2, "is_polar": false, "nearest_neighbours_Å": {"Sr–N": 2.61, "Sr–Zn": 3.24}, "neighbours": {"Sr1": "1 N at 2.61 Å and 1 Zn at 3.24 Å (N–Sr–Zn 166°)", "Sr2": "1 N at 2.62 Å and 1 Zn at 3.28 Å (N–Sr–Zn 99°)", "Zn": "6 Sr (2 at 3.24 and 4 at 3.28 Å) [octahedron, angles 68 to 112°]", "N": "6 Sr (2 at 2.61 and 4 at 2.62 Å) [NSr₆ octahedron]"}, "shortest_distances_of_other_pairs_Å": {"Sr–Sr": 3.69}, "lowest_mixture_of_other_formulas": [{"formula": "Sr2N", "space_group": "R-3m", "share_of_atoms": 0.375, "formation_energy_eV_per_atom": -0.724, "structure_is_from": "the Materials Project"}, {"formula": "Sr", "share_of_atoms": 0.375}, {"formula": "SrZn", "space_group": "Pnma", "share_of_atoms": 0.25, "formation_energy_eV_per_atom": -0.184, "structure_is_from": "the Materials Project"}], "energy_above_that_mixture_meV_per_atom": 71}, "notes_on_the_results": {"notes": ["The strongest bonds, judged by their lengths, form layers, and the shortest contact between those is Sr–Sr at 4.25 Å.", "The magnetic order is undecided, since a rougher run with opposed spins, which are slight within the atomic spheres, ended near or below parallel spins and wasn't followed up. DFT often gives a metal weak moments that the real one lacks, so this one's may not be real.", "The Sr–Sr contact of 4.25 Å isn't counted as a bond, but is at most 5% longer than the bonds in Sr metal, so the crystal's bonding may well be three-dimensional after all."]}, "run_times": {"relaxation_and_ground_state": ["The learned potential PET-MAD, first guess at the structure, which DFT may not use (8 atoms): 12 s on 4 vCPUs (AMD EPYC).", "r²SCAN+rVV10 single point, 2 runs (8 atoms): 11 s (5×5×5 k-mesh, light settings) and 41 s (30 k-points, spin-polarised) on 4 vCPUs (AMD EPYC).", "r²SCAN+rVV10 single point, 8 runs (spin-polarised, light settings): from 17 s (8 atoms, 144 k-points) to 35 s (8 atoms, 5×5×5 k-mesh) on 16 vCPUs (AMD EPYC), summing to 3.4 min.", "r²SCAN+rVV10 relaxation, 4 runs (8 atoms): from 16 s (128 k-points, 6 steps) to 72 s (288 k-points, spin-polarised, 5 steps) on 16 vCPUs (AMD EPYC), summing to 2.6 min.", "r²SCAN+rVV10 single point with band energies (8 atoms, 288 k-points, bands at 209 k-points, spin-polarised): 51 s on 16 vCPUs (AMD EPYC).", "Together these used 1.9 vCPU-hours."]}}